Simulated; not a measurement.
{"fragment": "AlI", "formula": "AlI", "face": "D0₂₃-ZrAl₃(110)", "about": "Part of a network of reactions for the thermal atomic layer deposition of ZrAl3 on itself. The slab was cut from the crystal at rev-vdW-DF2's lattice (a = 4.007, c = 17.296 Å), and is 8.6 Å thick, with its lowest 57% of atoms held and Al outermost. In rev-vdW-DF2 it had the lowest surface energy of 26 endings of 5 low-index faces that aren't polar, each in its smallest cell, at chemical potentials midway between those of the film's equilibria with its two neighbouring solids. In rev-vdW-DF2's tests of this slab with Cl, CO and an adatom, a finer k-mesh than the energies' moved an energy of adsorption by up to 0.03 eV (1.9%), a wider cell (where the site was the same) by 0.01 eV (0.7%), and more held layers by 0.05 eV (3.6%), where the percentages are of those energies' mean size. The film is taken to be this form of the crystal, though it may grow in another, or be amorphous.", "method": "Plane-wave PAW DFT. rev-vdW-DF2 made the structures and vibrations, from starts that learned potentials proposed, and r²SCAN+rVV10, optB88-vdW and RPBE are single points on those structures. optB88-vdW is close kin to rev-vdW-DF2, so their agreement shows little, and RPBE has no dispersion, so it binds large fragments too weakly. A star marks what is adsorbed. Each fragment is alone in its cell on a clean face, where a film that grows is crowded and rough. Energies are electronic, with no zero-point energy unless they say so. The slab is Al66Zr18, with its lowest 48 atoms held, in a cell of 1.47 nm² by 25 Å, with a dipole correction. Its k-mesh is 2×2 shifted for structures and 3×3 shifted for energies, which are extrapolated from a Gaussian smearing of 0.2 eV. Each energy had a search for lower electronic states. rev-vdW-DF2's also tested for a magnet, and the other methods have spin only where it found one. Free molecules and solids were relaxed in rev-vdW-DF2 too, in cells and meshes of their own, and each method has one cutoff for them and the slab. Atoms count as bonded within 1.22 times the sum of their covalent radii plus 0.1 Å, and hollows of different stacking aren't told apart. Wavenumbers are with the slab held still, so by the reduced mass the stretch of a bond to one of its atoms is too low, by up to about half where that atom is much the lighter.", "search": "The learned potential PET-MAD relaxed 40 starts, which were made by docking it at random sites. It then tried 16 changes to the lowest. Another learned potential relaxed 48 more starts. DFT relaxed 5 of the proposed structures.", "known_errors": ["Against 9 binding energies of H, O and small molecules on Ru, Rh and Ir, derived from measurements, the mean absolute error was 0.33 eV (29% of the mean size) in rev-vdW-DF2, 0.49 (43%) in r²SCAN+rVV10, 0.33 (29%) in optB88-vdW and 0.29 (25%) in RPBE. In rev-vdW-DF2, all of them were too strong. RPBE's error is mostly that of NH₃ and two alkanes, which it binds too weakly or not at all. In rev-vdW-DF2, 7 differences between them of over 0.2 eV (0.61 on average) were 25% off, and 100% had the right sign. So rev-vdW-DF2 missed our pass mark (0.2 eV and 25%, with differences under 50% off and 85% right in sign). Trends between faces are barely tested. No measured case had a halogen, a precursor or a large ligand, or was on Mo or a compound.", "In all 26 whole reactions that were checked against tabulated enthalpies (of metal halides, carbonyls and RuO₄), all four methods put the way from the gaseous precursor to the film too far uphill, by a mean 1.6 to 1.9 eV a molecule (47% to 57% of the mean size). Their spread doesn't show this error, and how it's shared among the steps is unknown.", "A random 75 early fragments were searched again, about three times as hard and from another seed. In rev-vdW-DF2 that found a state over 0.1 eV lower (3% of a mean formation energy) in 6 of them, by at most 0.8 eV. The larger ones among them had had about 50 to 65 starts on PET-MAD, where later ones have 112."], "first_starts_that_became_something_else_on_PET-MAD": {"Al* + I*": 1}, "adsorption_energy_eV": {"reaction": "AlI(g) → AlI*", "rev-vdW-DF2": -2.03, "r²SCAN+rVV10": -2.48, "optB88-vdW": -1.94, "RPBE": -1.7, "range": "0.78 eV, 38% of their mean size (0.54 eV without RPBE)", "signs": "agree"}, "formation_energy_eV": {"reaction": "Al(solid) + HI(g) → AlI* + 0.5 H2(g)", "rev-vdW-DF2": -1.54, "r²SCAN+rVV10": -1.62, "optB88-vdW": -1.62, "RPBE": -1.29, "range": "0.33 eV, 22% of their mean size (0.08 eV without RPBE)", "signs": "agree"}, "desorption": {"about": "Whole, by detailed balance with an ideal gas, assuming that every collision sticks with no barrier, on 15 sites a nm². It may react sooner. The adsorbate's atoms vibrate harmonically on a rigid slab, with imaginary modes and those under 50 cm⁻¹ raised to that, which understates the entropy of what is loosely bound.", "°C": [200, 300, 400], "rev-vdW-DF2_zero_point_change_on_adsorbing_eV": 0.04, "free_energy_of_adsorption_at_10_Pa_eV": {"rev-vdW-DF2": [-0.81, -0.56, -0.32], "r²SCAN+rVV10": [-1.26, -1.01, -0.77], "optB88-vdW": [-0.71, -0.47, -0.23], "RPBE": [-0.47, -0.23, 0.01]}, "log10_rate_constant_per_s": {"rev-vdW-DF2": [-4.8, -1.2, 1.3], "r²SCAN+rVV10": [-9.6, -5.1, -2.0], "optB88-vdW": [-3.8, -0.4, 2.0], "RPBE": [-1.2, 1.8, 3.8], "range": [8.4, 6.9, 5.8], "range_without_RPBE": [5.8, 4.7, 4.0]}}, "in_rev-vdW-DF2": {"bonded": "Al to 5 Al", "bonds_to_the_slab_Å": {"Al1–Al(s)": [2.54, 2.64, 2.65, 3.07, 3.07]}, "own_bonds_Å": {"Al1–I2": 2.55}, "bader_charge_e": -0.23, "bader_charges_e": {"Al1": 0.47, "I2": -0.7}, "work_function_eV": {"clean": 4.21, "with_it": 4.45}, "largest_move_of_a_slab_atom_Å": 0.51, "wavenumbers_cm-1": "15 18 86 111 197 374", "poses_and_their_eV_above_it_on_the_structures_mesh": [["Al to 5 Al", 0.0], ["Al to 4 Al and 1 Zr", 0.02]], "structure_Å": "Al1 0.00 0.00 0.93; I2 0.89 -0.89 3.14; Al(s) 0.23 -0.24 -1.59; Al(s) -2.48 0.38 0.07; Al(s) -0.43 2.46 0.07; Al(s) 0.74 -2.74 -0.26; Al(s) 2.74 -0.70 -0.26"}, "run_times": ["a search for a fragment's poses with the learned potential PET-MAD (86 atoms): 202 s on 16 vCPUs (Intel Xeon).", "relaxations with a learned potential, and not DFT (86 atoms): 12 s on one shared H100.", "rev-vdW-DF2 relaxation of a slab, 6 runs (84 to 86 atoms): 34 to 225 s each on 16 vCPUs (AMD EPYC, Intel Xeon).", "rev-vdW-DF2 single point on a slab, with a search for lower electronic states, 4 runs (84 to 86 atoms): 63 to 326 s each on 16 vCPUs (AMD EPYC, Intel Xeon).", "r²SCAN+rVV10 single point on a slab, with a search for lower electronic states, 2 runs (84 to 86 atoms): 99 to 229 s each on 16 vCPUs (AMD EPYC, Intel Xeon).", "optB88-vdW single point on a slab, with a search for lower electronic states, 2 runs (84 to 86 atoms): 56 to 64 s each on 16 vCPUs (AMD EPYC, Intel Xeon).", "RPBE single point on a slab, with a search for lower electronic states, 2 runs (84 to 86 atoms): 26 to 31 s each on 16 vCPUs (AMD EPYC).", "rev-vdW-DF2 force constants of an adsorbate by finite differences in the DFT code (86 atoms): 175 s on 16 vCPUs (Intel Xeon)."]}